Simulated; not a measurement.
{"formula": "LiTl3U2Se6", "space_group": "C2/m", "property": "plasma frequency and Fermi velocity", "method": {"name": "r²SCAN+rVV10", "program": "The DFT code and BoltzTraP2 26.3.1", "known_error": "In our tests on 28 metals, its plasma frequencies missed the measured ones by 13% in the median and were mostly too high, most of all in the magnets Fe and FeSn, at 1.7 and 2.6 times the measured."}, "notes": ["BoltzTraP2 interpolated the bands from 3693 irreducible k-points. The sums over the Fermi surface are at 300 K, without spin–orbit coupling. The plasma frequency is Drude's, unscreened. All electrons are taken to have one mean free path λ, which isn't calculated. Correlations that make electrons heavier are left out.", "In reality an actinide's 5f bands are much changed by spin–orbit coupling and by correlation, which are left out, so these figures are only a rough guide wherever those bands reach the Fermi level.", "These are the figures of the magnetic order that is given, and can change much with that order.", "The remaining notes are on the crystal's structure and ground state.", "A partly filled 5f shell has several states in r²SCAN, and a calculation can end in one that is up to 0.1 eV per atom above the lowest, with another gap and another ranking of the magnetic orders.", "The ground state's moments on uranium are the spins alone, without the orbital moments that spin–orbit coupling brings. The real moments on uranium, and their order, may be quite different, or they may vanish.", "r²SCAN puts the filled 5f levels of uranium too high and the empty ones too low, which can close a gap, and then makes its magnetic order unreliable.", "r²SCAN+rVV10 can give a metal moments that are too large, or that the real one lacks, and can choose the wrong order."], "caution": "Some of these results are doubtful; see the notes after them.", "structure": {"cell": {"a": 7.159, "b": 12.404, "c": 8.02, "beta": 107.02}, "sites": [["Li", "2a", 0, 0, 0], ["Tl", "2d", 0, 0.5, 0.5], ["Tl", "4h", 0, 0.1614, 0.5], ["U", "4g", 0, 0.3331, 0], ["Se", "4i", 0.2747, 0, 0.8007], ["Se", "8j", 0.2415, 0.1731, 0.2085]], "relaxed_in": "r²SCAN+rVV10", "starting_structure": "a calculated one from the Alexandria database"}, "values": {"plasma_frequency_eV": 0.54, "rms_fermi_velocity_1e5_m_per_s": 1.36, "resistivity_times_mean_free_path_1e-16_ohm_m2": 251, "lowest_plasma_frequency_eV": 0.17, "highest_plasma_frequency_eV": 0.84, "resistivity_times_mean_free_path_along_best_axis_1e-16_ohm_m2": 108, "resistivity_times_mean_free_path_along_worst_axis_1e-16_ohm_m2": null, "spin_polarisation_of_current_percent": 100}, "ground_state": {"method": "r²SCAN+rVV10", "program": "dft", "energy_above_hull_meV_per_atom": 0, "magnetic_order": "ferromagnetic"}, "notes_on_the_results": {"notes": ["Those differ slightly, which adds to the error of any difference between the runs, and can by itself fail a check.", "The plasma frequency is 0.84 eV at 3° from a, 0.35 along b and 0.17 at 3° from the normal to the ab plane, with a root mean square of 0.54.", "The resistivity times λ is 108 × 10⁻¹⁶ Ω m² at 2° from a, 481 along b and 1700 at 2° from the normal to the ab plane, with a harmonic mean of 251. A product of over 999 isn't given as a value, since it is only rough, and the k-mesh's noise can make it far too low.", "The mean plasma frequency is 0.54 eV for the majority spin and 0.00 eV for the minority spin, which add in squares. In these sums the two spins have 0.17 and 0.00 states per eV and atom. With one relaxation time, the current's spin polarisation is 100%, in favour of the majority spin.", "A plasma frequency under 0.2 eV may be mostly the k-mesh's noise.", "In this method it has few carriers, whose number rests on a slight overlap of the bands, so these figures are only rough.", "The remaining notes are on the crystal's structure and ground state.", "The gap depends on the magnetic order: on the k-points of the final runs in r²SCAN+rVV10, an order with opposed spins at +14.9 meV per U has a gap of about 0.4 eV, where the given order has none.", "The ground state's bands, in r²SCAN+rVV10, touch or overlap only slightly, and that functional can close a real gap."]}, "run_times": {"this_property": ["r²SCAN+rVV10 single point with band energies, 10 runs (12 atoms, 294 k-points, spin-polarised): from 1.7 min (bands at 72 k-points) to 5.2 min (bands at 644 k-points) on 16 vCPUs (Intel Xeon), summing to 32 min.", "r²SCAN+rVV10 single point with band energies, 14 runs (12 atoms, 294 k-points, spin-polarised): from 2.2 min (bands at 185 k-points) to 9.5 min (bands at 644 k-points) on 16 vCPUs, summing to 71 min.", "BoltzTraP2, band interpolation and Boltzmann transport, 4 runs (12 atoms, 4 bands): from 2 s (72 irreducible k-points) to 6 s (1,288 irreducible k-points) on 4 vCPUs (AMD EPYC), summing to 13 s.", "BoltzTraP2, band interpolation and Boltzmann transport (12 atoms, 4 bands, 3,693 irreducible k-points): 30 s on 32 vCPUs (Intel Xeon).", "Together these used 28 vCPU-hours."]}}